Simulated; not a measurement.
{"formula": "V4GaSnN2", "space_group": "P-6m2", "property": "Mössbauer parameters", "of": {"nucleus": "119Sn"}, "method": {"name": "r²SCAN", "program": "dft", "known_error": "In our tests its isomer shifts missed 27 measured ones by 0.12 mm/s on average, and its splittings were typically a quarter off, and too large for tin(II)."}, "notes": ["The parameters are for atoms at rest. Velocities are for the γ ray of 23.87 keV. The splitting has the sign of eQVzz, for the excited level's tabulated quadrupole moment Q of −132 mb (Stone, IAEA, INDC(NDS)-0833, 2021).", "The hyperfine field rests on the calculated magnetic order, leaves out its orbital and dipolar parts, and isn't given as a value. At Sb in Pd₂MnSb it was 15% too large (Phys. Rev. C 13, OSTI 7362589).", "The isomer shift is against CaSnO₃ or SnO₂, from the density at the nucleus by a straight line that is fitted to the measured shifts of 27 sites. How well it ranks similar crystals hasn't been tested.", "Spin–orbit coupling is left out, which can move the gradients at and beside Sn. In our tests it moved some heavy elements' by next to nothing, and Bi's in Bi₂Se₃ by over half.", "The gradients are those of the magnetic state, whose order, uneven filling of the orbitals or slight distortion can give a site a gradient or an asymmetry that the structure's symmetry forbids.", "The remaining notes are on the crystal's structure and ground state.", "r²SCAN can give a metal moments that are too large, or that the real one lacks, and can choose the wrong order."], "values": {"sites": {"Sn": {"isomer_shift_mm_per_s": 1.95, "quadrupole_splitting_mm_per_s": 2.28, "Vzz_1e21_V_per_m2": -27.5, "asymmetry": 0, "Vzz_axis": "along c", "contact_hyperfine_field_T": null}}}, "structure": {"cell": {"a": 3.06, "c": 12.647}, "sites": [["V", "2g", 0, 0, 0.3206], ["V", "2h", "1/3", "2/3", 0.1631], ["Ga", "1a", 0, 0, 0], ["Sn", "1d", "1/3", "2/3", 0.5], ["N", "2i", "2/3", "1/3", 0.2433]], "relaxed_in": "r²SCAN", "starting_structure": "a calculated one from the Open Quantum Materials Database"}, "ground_state": {"method": "r²SCAN", "program": "dft", "energy_above_hull_meV_per_atom": 89, "magnetic_order": "antiferromagnetic"}, "notes_on_the_results": {"notes": ["At Sn the calculation gives a contact hyperfine field of size 32.9 T.", "By Löwdin's projections, Sn's valence shell holds 1.42 s and 2.93 p electrons, of which the p orbital along the axis of Vzz holds 1.25 electrons, and the two across it 0.84 each on average. These counts move charge from anions to cations, so they compare only between sites with like neighbours, and to about 0.03 electron. In our tests such counts followed large changes of a gradient, but not always those of about 10%. In a few test crystals an s electron was worth about +3.6 mm/s of shift, and a p electron −0.4."]}, "run_times": {"this_property": ["r²SCAN single point with electric field gradients, 2 runs (16 atoms, spin-polarised): 46 s (1,323 k-points) and 52 s (512 k-points) on 16 vCPUs (AMD EPYC).", "r²SCAN single point (16 atoms, 512 k-points, spin-polarised): 40 s on 16 vCPUs (AMD EPYC).", "Together these used 37 vCPU-minutes."]}}